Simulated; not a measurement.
{"formula": "Ti6TaFe5", "space_group": "Immm", "property": "plasma frequency and Fermi velocity", "method": {"name": "r²SCAN", "program": "The DFT code and BoltzTraP2 26.3.1", "known_error": "In our tests on 28 metals, its plasma frequencies missed the measured ones by 13% in the median and were mostly too high, most of all in the magnets Fe and FeSn, at 1.7 and 2.6 times the measured."}, "notes": ["BoltzTraP2 interpolated the bands from 484 irreducible k-points. The sums over the Fermi surface are at 300 K, without spin–orbit coupling. The plasma frequency is Drude's, unscreened. All electrons are taken to have one mean free path λ, which isn't calculated. Correlations that make electrons heavier are left out.", "These are the figures of the magnetic order that is given, and can change much with that order.", "The remaining notes are on the crystal's structure and ground state.", "r²SCAN puts the magnetic metals Cr, Fe and Co too low in energy beside many of their compounds, so one that has been made can seem unstable, most of all where that element is among its competing phases.", "r²SCAN can give a metal moments that are too large, or that the real one lacks, and can choose the wrong order."], "structure": {"cell": {"a": 4.293, "b": 6.16, "c": 12.902}, "sites": [["Ti", "4g", 0, 0.2658, 0], ["Ti", "8l", 0, 0.2429, 0.3286], ["Ta", "2b", 0, 0.5, 0.5], ["Fe", "2c", 0.5, 0.5, 0], ["Fe", "4i", 0, 0, 0.1629], ["Fe", "4j", 0.5, 0, 0.3305]], "relaxed_in": "r²SCAN", "starting_structure": "a guess, made by putting other elements into a known structure and scaling its cell"}, "values": {"plasma_frequency_eV": 3.55, "rms_fermi_velocity_1e5_m_per_s": 2.95, "resistivity_times_mean_free_path_1e-16_ohm_m2": 12.8, "lowest_plasma_frequency_eV": 3.26, "highest_plasma_frequency_eV": 3.74, "resistivity_times_mean_free_path_along_best_axis_1e-16_ohm_m2": 11.8, "resistivity_times_mean_free_path_along_worst_axis_1e-16_ohm_m2": 14.8, "spin_polarisation_of_current_percent": -22}, "ground_state": {"method": "r²SCAN", "program": "dft", "energy_above_hull_meV_per_atom": 118, "magnetic_order": "ferrimagnetic"}, "notes_on_the_results": {"notes": ["The plasma frequency is 3.74 eV along b, 3.62 along a and 3.26 along c, with a root mean square of 3.55.", "The resistivity times λ is 11.8 × 10⁻¹⁶ Ω m² along b, 12.1 along a and 14.8 along c, with a harmonic mean of 12.8.", "The mean plasma frequency is 2.21 eV for the majority spin and 2.77 eV for the minority spin, which add in squares. In these sums the two spins have 0.28 and 0.51 states per eV and atom, with root-mean-square velocities of 3.09 and 2.87 × 10⁵ m/s. With one relaxation time, the current's spin polarisation is 22%, in favour of the minority spin."]}, "run_times": {"this_property": ["r²SCAN single point with band energies, 5 runs (12 atoms, 540 k-points, spin-polarised): from 22 s (bands at 77 k-points) to 48 s (bands at 320 k-points) on 16 vCPUs (AMD EPYC), summing to 3.0 min.", "BoltzTraP2, band interpolation and Boltzmann transport, 3 runs (12 atoms): from 6 s (20 bands, 77 irreducible k-points) to 7 s (21 bands, 484 irreducible k-points) on 4 vCPUs (Intel Xeon), summing to 20 s.", "Together these used 50 vCPU-minutes."]}}